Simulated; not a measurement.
{"formula": "Li6Np2O7", "space_group": "P-1", "property": "relaxed structure and formation energy", "method": {"name": "r²SCAN+U (U = 1 eV on Np)", "program": "dft", "known_error": "On 18 oxides and halides of Np and Pu in our tests, each left out of the fit of its elements' energies, it missed measured formation enthalpies by 0.04 eV per atom on average, but, partly against estimated enthalpies, it put some halides 0.05 to 0.27 too low."}, "notes": ["The values with spin–orbit coupling rest on a further run, with no atom moved and the spins started along c. All the others leave it out.", "The hull is built from a list of measured and predicted phases of these elements, in the same method. Most of those were relaxed by a learned potential and then loosely by DFT, which in a few left the potential's cell as it was.", "The energies of the metals with a U, and of O₂, F₂ and Cl₂, each have a shift that is fitted to measured formation enthalpies.", "A label such as Li1 counts that element's sites, in the structure's order.", "The formation energy is relative to bcc Li, Np's fitted energy and O₂'s fitted energy.", "Our list of phases has no other structure of this formula, so none was compared.", "The moments on neptunium are the spins alone, without the orbital moment, which opposes the spin and is usually as large or larger. The real moments on neptunium, and their order, may be quite different, or they may vanish.", "Neptunium has no stable isotope, so this crystal is radioactive.", "Its gap is called direct or indirect in the zone of the magnetic cell, which is twice as large as the crystal's primitive cell and folds its bands.", "The formation energy isn't corrected for spin–orbit coupling.", "In our tests on NpO₂ and PuO₂, the gap in r²SCAN+U was 0.9 to 1.4 eV too narrow (against the measured gaps in McCleskey et al., J. Appl. Phys. 113, 013515, 2013).", "With spin–orbit coupling a gap in r²SCAN+U is usually too narrow, so it needn't be nearer the real one than the gap without.", "r²SCAN+U can choose the wrong magnetic order, or give one to a crystal that really has none."], "caution": "Some of these results are doubtful; see the notes after them.", "values": {"formation_energy_eV_per_atom": -2.65, "energy_above_hull_meV_per_atom": 34, "band_gap_eV": 2.09, "gap_is_direct": false, "least_direct_gap_eV": 2.16, "density_g_per_cm3": 5.63, "volume_Å3_per_atom": 12.35, "magnetic_order": "antiferromagnetic", "kind_of_order_is_decided_in_this_method": true, "net_moment_μB_per_formula_unit": 0.0, "band_gap_with_spin_orbit_eV": 1.96, "dimensions_of_bonding": 3, "is_polar": false, "nearest_neighbours_Å": {"Li–O": 1.88, "Np–O": 2.16}, "neighbours": {"Li1": "4 O (3 at 1.88 to 1.94 and 1 at 2.61 Å) and 1 Li at 2.37 Å [LiO₄, with angles of 88 to 124°]", "Li2": "4 O at 1.92 to 2.37 Å [LiO₄, with angles of 90 to 153°]", "Li3": "4 O at 1.91 to 2.04 Å [LiO₄, with angles of 96, 99, 105 and 127°]", "Np": "6 O at 2.16 to 2.31 Å [NpO₆ octahedron, angles 77 to 111°]", "O1": "4 Li (2 at 2.12 and 2 at 2.61 Å) and 2 Np at 2.31 Å", "O2": "4 Li at 1.90 to 1.97 Å and 1 Np at 2.16 Å", "O3": "3 Li (1 at 1.88, 1 at 2.03 and 1 at 2.37 Å) and 2 Np at 2.25 and 2.28 Å", "O4": "3 Li (1 at 1.91, 1 at 1.95 and 1 at 2.04 Å) and 2 Np at 2.29 Å"}, "shortest_distances_of_other_pairs_Å": {"Li–Np": 2.98, "Np–Np": 3.49}, "lowest_mixture_of_other_formulas": [{"formula": "Li2O", "space_group": "Fm-3m", "share_of_atoms": 0.6, "formation_energy_eV_per_atom": -2.031, "structure_is_from": "the Materials Project"}, {"formula": "NpO2", "space_group": "Fm-3m", "share_of_atoms": 0.4, "formation_energy_eV_per_atom": -3.662, "structure_is_from": "the Materials Project"}], "energy_above_that_mixture_meV_per_atom": 34}, "structure": {"cell": {"a": 5.978, "b": 5.648, "c": 5.963, "alpha": 67.42, "beta": 86.79, "gamma": 85.54}, "sites": [["Li", "2i", 0.1289, 0.4237, 0.6602], ["Li", "2i", 0.169, 0.2019, 0.1686], ["Li", "2i", 0.5356, 0.7697, 0.5686], ["Np", "2i", 0.33, 0.7443, 0.0575], ["O", "1a", 0, 0, 0], ["O", "2i", 0.175, 0.4285, 0.3399], ["O", "2i", 0.3474, 0.5075, 0.8267], ["O", "2i", 0.4492, -0.0084, 0.2487]], "relaxed_in": "r²SCAN+U (U = 1 eV on Np)", "before_relaxation": {"source": "a calculated one from the Open Quantum Materials Database", "space_group": "P-1", "cell": {"a": 5.584, "b": 5.739, "c": 6.181, "alpha": 68.01, "beta": 86.85, "gamma": 80.19}, "sites": [["Li", "2i", 0.1241, 0.3817, 0.6733], ["Li", "2i", 0.1282, 0.2627, 0.1752], ["Li", "2i", 0.4759, 0.7792, 0.5774], ["Np", "2i", 0.3533, 0.7458, 0.0771], ["O", "1a", 0, 0, 0], ["O", "2i", 0.2155, 0.4523, 0.3631], ["O", "2i", 0.2726, 0.5328, 0.8531], ["O", "2i", 0.4587, 0.0041, 0.2496]]}}, "notes_on_the_results": {"notes": ["DFT reaches this structure both by itself and after a learned potential has taken the relaxation's first steps. No distortion of lower symmetry was looked for, except any that an order of spins or orbitals brings, so the crystal may be unstable against one.", "The crystal's relaxation moved far from the starting structure.", "Through its 4 O, Li1 shares edges with 2 Li and 1 Np, and corners with 7 Li (Li–O–Li 91 to 180°) and 4 Np. Through its 4 O, Li2 shares edges with 2 Li and 3 Np, and corners with 6 Li (Li–O–Li 106 to 180°) and 1 Np. Through its 4 O, Li3 shares edges with 2 Li and 2 Np, and corners with 5 Li (Li–O–Li 91 to 171°) and 3 Np. Through its 6 O, Np shares edges with 6 Li and 2 Np, and corners with 8 Li and 1 Np (Np–O–Np 180°).", "Occupations of the f shells' natural orbitals, out of 1 for each spin, with U = 1 eV on Np: Np, majority 0.99 × 3, 0.16, 0.13, 0.11, 0.01 and minority 0.12, 0.10, 0.08, 0.04, 0.03 × 2, 0.01. These 5f orbitals are found without spin–orbit coupling, which would mix them, so the real states are combinations of them.", "The electrons with a U may settle in several states, and this is the lowest that a search found in this cell."]}, "run_times": {"relaxation_and_ground_state": ["The learned potential PET-OMat, first guess at the structure, which DFT may not use (15 atoms): 7 s on 4 vCPUs (AMD EPYC).", "r²SCAN+U single point, 5 runs (15 atoms, 48 k-points): from 14 s (light settings) to 77 s (spin-polarised) on 4 vCPUs (Intel Xeon), summing to 3.8 min.", "r²SCAN+U single point, 31 runs (spin-polarised): from 12 s (15 atoms, 60 k-points, light settings) to 1.9 min (30 atoms, 120 k-points) on 16 vCPUs (Intel Xeon), summing to 20 min.", "r²SCAN+U search for the lowest filling of the orbitals, 3 runs (spin-polarised, light settings): from 38 s (15 atoms, 18 k-points) to 2.1 min (15 atoms, 3×3×3 k-mesh) on 4 vCPUs (Intel Xeon), summing to 3.6 min.", "r²SCAN+U relaxation, 3 runs (15 atoms, spin-polarised): from 20 s (36 k-points, 2 steps) to 3.3 min (48 k-points, 12 steps) on 16 vCPUs (Intel Xeon), summing to 5.7 min.", "r²SCAN+U single point with band energies, 3 runs (30 atoms, spin-polarised): from 25 s (18 k-points, bands at 10 k-points) to 2.5 min (120 k-points, bands at 134 k-points) on 16 vCPUs (Intel Xeon), summing to 4.5 min.", "r²SCAN+U+SOC single point with band energies, 2 runs (30 atoms, 18 k-points): 4.2 min (bands at 10 k-points) and 78 min (with a search for the band edges over many further k-points) on 16 vCPUs (Intel Xeon).", "Together these used 31 vCPU-hours."]}}